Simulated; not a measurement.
{"formula": "Tl3TiF6", "space_group": "Immm", "property": "refractive index and optical absorption", "method": {"name": "r²SCAN+U by independent particles, moved to HSE06's gap, without excitons, local fields, phonons or spin–orbit coupling", "program": "dft", "known_error": "We have no test on magnets, and in our tests on 54 other crystals with direct gaps over 1.2 eV, it missed the refractive index measured below the gap by 3% on average."}, "notes": ["In a magnet one shift for all transitions is crude, and those within an ion's own shell, which colour many such crystals, are missing. If p, d or f levels of Tl form a band edge, spin–orbit coupling mixes them, which can brighten a weak or forbidden transition, though not one that parity forbids, and can shrink the spread between polarisations.", "HSE06 can hold up moments and open a false gap in a compound that is really a metal, as many with one d electron or a mixed valence are.", "The onsets share the error of HSE06's gap. In our tests on 44 magnetic insulators of 3d metals, HSE06 missed the measured gap, mostly an edge of absorption, by 0.7 eV on average, and was usually too wide.", "Coordinates of k are in the reciprocal axes of the conventional cell.", "The remaining notes are on the crystal's structure and ground state.", "In our tests on five chlorides and bromides, the gap in r²SCAN with a U was up to 1.5 eV too narrow. We have tested no fluoride, whose gap may be several eV too narrow.", "With spin–orbit coupling a gap in r²SCAN+U is usually too narrow, so it needn't be nearer the real one than the gap without.", "r²SCAN+U can choose the wrong magnetic order, or give one to a crystal that really has none.", "A U can give moments to a compound with one d electron that really has none, as it does the metal SrVO₃, and VO₂, whose ions really pair.", "With a U, an order of the d orbitals can distort a crystal far more than it really does."], "caution": "Some of these results are doubtful; see the notes after them.", "structure": {"cell": {"a": 5.97, "b": 7.056, "c": 9.308}, "sites": [["Tl", "2a", 0, 0, 0], ["Tl", "4j", 0.5, 0, 0.2869], ["Ti", "2c", 0.5, 0.5, 0], ["F", "4i", 0, 0, 0.2856], ["F", "8n", 0.2518, 0.3158, 0]], "relaxed_in": "r²SCAN+U (U = 1.4 eV on Ti)", "starting_structure": "a calculated one from the Materials Project"}, "values": {"refractive_index_at_long_wavelengths": 1.78, "electronic_permittivity": 3.15, "refractive_index_at_589_nm": 1.83, "refractive_index_at_589_nm_by_polarisation": {"along a": 1.87, "along b": 1.78, "along c": 1.85}, "birefringence_at_long_wavelengths": 0.052, "birefringence_at_589_nm": 0.083, "abbe_number": null, "onset_of_direct_absorption_at_1_per_μm_eV": 5.36, "onset_above_band_gap_eV": 3.34, "onset_of_direct_absorption_at_10_per_μm_eV": 5.43, "direct_absorption_at_589_nm_per_μm": 0.15, "efficiency_of_an_ideal_solar_cell_0.5_μm_thick_by_direct_absorption_percent": 9.3}, "ground_state": {"method": "r²SCAN+U", "program": "dft", "energy_above_hull_meV_per_atom": 51, "magnetic_order": "ferromagnetic", "kind_of_order_is_decided_in_this_method": false}, "notes_on_the_results": {"notes": ["Every transition is moved up by 0.84 eV, which makes the least direct gap 2.06 eV, as in HSE06. The band gap in HSE06 is 2.02 eV, and without phonons nothing is absorbed between the two.", "The transition across r²SCAN+U's least direct gap, at a point near k = (0.67, 0.2, 0), is weak: its Kane energy 2|p|²/m is 0.01 eV, as a mean over polarisations (0.00 along a, 0.00 along b and 0.04 along c). No transition at that point up to 3.0 eV higher has a mean Kane energy of 1 eV.", "Direct absorption that is under 1 per μm, but can still matter in a thick piece, begins at the least direct gap of 2.06 eV.", "Some polarisation reaches 1 per μm at 2.27 eV, and each has done so by 3.18 eV. But they don't all reach it at once until 5.38 eV. By axis, it is first reached at 2.27 eV along a, 3.17 eV along b and 2.35 eV along c.", "Up to 9 eV, the mean ε₂, smoothed, has peaks of 3.9 at 6.3 eV and 4.6 at 8.7 eV.", "Light of 589 nm lies above the direct gap, so the index there is the real part of a complex one, which we haven't tested and which can change fast with the wavelength. The mean index rises by 0.0151 from 656 to 486 nm, for an Abbe number of 55.5, which doesn't count, since the crystal absorbs at or near those wavelengths.", "Sunlight (AM1.5G) offers 14.1 mA/cm² above the band gap of 2.02 eV, of which a film 500 nm thick on a mirror, with no reflection at its front, absorbs 5.9. With only the radiative loss of a perfect absorber with that gap, a film's efficiency would be 9.3%.", "Spin–orbit coupling, which is left out, narrows the band gap by an estimated 0.20 eV, and may move the onsets by as much. The absorption at 589 nm could then be much stronger.", "The remaining notes are on the crystal's structure and ground state.", "The crystal's relaxation began in space group Fm-3m with 10 atoms in the primitive cell, and didn't keep that symmetry.", "Another structure of this formula, one from the Materials Project in space group Immm too but with its atoms arranged differently, lies 6 meV per atom below the crystal.", "The magnetic order is undecided, since the lowest states are too close to rank with confidence."]}, "run_times": {"this_property": ["HSE06 single point with band energies (10 atoms, 45 k-points, bands at 8 k-points, spin-polarised): 49 s on 16 vCPUs (Intel Xeon).", "r²SCAN+U single point with independent-particle optics, 2 runs (10 atoms, 240 k-points, spin-polarised): 55 s (1 k-point for the optics, 20 empty bands) and 14 min (44 empty bands) on 4 vCPUs (AMD EPYC).", "Together these used 72 vCPU-minutes."]}}